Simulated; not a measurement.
{"formula": "Ag2Al2Se3S", "space_group": "C2", "property": "point defect", "of": {"defect": "interstitial H"}, "method": {"name": "HSE06 supercell at one k-point, with the atoms held where r²SCAN left them after a search in PBEsol, and corrected for its size", "program": "VASP 6.6.1, with our DFT code for the band gap and the permittivities, and pydefect 0.10.1 for the correction", "known_error": "Hydrogen's levels were 0.09 eV from measured ones on average in eight semiconductors."}, "notes": ["Charges from +1 to −1 were calculated, in a supercell of 48 atoms whose images lie 10.9 Å apart. There, at one mean-value k-point, away from Γ, VASP relaxed twelve defect structures with PBEsol, and then, with r²SCAN, the best at each charge that the defect held. A relaxation stops, often at its first step in the second functional, once it is predicted to gain under 4 meV more in the first or 8 meV in the second, and that gain is counted. One that runs out of steps may have up to 50 meV left. The size correction (after Kumagai and Oba) uses a static permittivity of 8.0 to 8.5 by axis.", "Only its likeliest places were calculated, so a lower one may have been missed. Only the nearest neighbours are listed, so longer bonds may be left out.", "The remaining notes are on the crystal's structure and ground state.", "r²SCAN puts Cu's and Ag's filled d levels too high, so such a compound's gap is typically 0.6 to 1.1 eV too narrow, and can close."], "caution": "Some of these results are doubtful; see the notes after them.", "values": {"host_band_gap_eV": 2.5, "stable_charges": [1, -1], "transition_levels": [{"charges": "+1/-1", "above_valence_band_eV": 1.61, "below_conduction_band_eV": 0.89}]}, "structure": {"cell": {"a": 12.223, "b": 5.982, "c": 5.883, "beta": 118.28}, "sites": [["Ag", "4c", 0.1158, 0, 0.8415], ["Al", "4c", 0.1233, 0.489, 0.3775], ["Se", "2a", 0, 0.7069, 0], ["Se", "4c", 0.2539, 0.7348, 0.7204], ["S", "2b", 0, 0.296, 0.5]], "relaxed_in": "r²SCAN", "starting_structure": "a calculated one from the Open Quantum Materials Database"}, "ground_state": {"method": "r²SCAN", "program": "our DFT code", "energy_above_hull_meV_per_atom": 3, "magnetic_order": "none"}, "notes_on_the_results": {"notes": ["VASP then ran HSE06 on three of the defect's structures and on the perfect cell, with the atoms held. Those are the states that were stable in r²SCAN or might become so, and the hybrid hasn't tested any other charge. The valence-band top is the perfect cell's highest level, moved by r²SCAN's step from its k-point to the true top, and the gap of 2.5 eV is HSE06's by our DFT code.", "As the Fermi level rises through the gap, the defect's charge goes from +1 to −1. (+1/−1) lies 1.61 eV above the valence-band top and 0.89 eV below the conduction-band bottom. It takes more than one electron at once (negative U), and there the charge 0 lies 0.57 eV higher.", "Counting from the valence-band top, the study from r²SCAN's energies, in the same gap, has (+1/−1) at 1.52 eV.", "At a charge of +1, it has 1 S at 1.39 Å, and one Ag atom has moved 0.9 Å away from it. At a charge of −1, it has 2 Al at 1.79 Å.", "HSE06 often makes so wide a gap too narrow, by a few tenths of an eV or, in the widest, by over 2 eV, so levels may lie further from one edge or both than is given, and one just inside the true gap may be missed."]}, "run_times": {"this_property": ["Our DFT code, r²SCAN single point (8 atoms, 60 k-points): 11 s on 4 vCPUs (AMD EPYC).", "Our DFT code, HSE06 single point with band energies (8 atoms, 60 k-points, bands at 3 k-points): 76 s on 16 vCPUs (AMD EPYC).", "Our DFT code, r²SCAN single point with band energies (8 atoms, 5×5×5 k-mesh, bands at 4 k-points): 15 s on 4 vCPUs (AMD EPYC).", "Our DFT code, r²SCAN DFPT Γ-point phonons, permittivity and Born charges with their ground state (8 atoms, 75 k-points, further k-points of its own for the field's response): 47 s on 16 vCPUs (AMD EPYC).", "pydefect, finite-size charge corrections, 14 runs: 2 to 3 s each on 4 vCPUs (AMD EPYC), summing to 38 s.", "Its runs, timed or not, include those on the perfect crystal, and the semilocal search for the defect's structures."]}}